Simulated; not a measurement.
{"formula": "Ba2CuHfS5", "space_group": "Cmc2_1", "property": "orbital make-up of the electronic states", "method": {"name": "r²SCAN+rVV10, with Löwdin's projections of the states", "program": "our DFT code", "known_error": "In our tests on 61 crystals, our DFT code and VASP agreed within 0.05 eV on a centre and 1 point on a share nine times in ten, but another choice of orbitals often changes a share by 10 to 60% of itself, and typically moves a centre by 0.1 eV, or by 0.3 for an early metal's d and 0.7 for a metal's p."}, "notes": ["Our DFT code projects the states on free atoms' orbitals, made orthogonal by Löwdin's method, and our own script averages over energy, so counts and shares are approximate.", "A shell's centre is the mean energy of the middle 80% of its filled states, over all its element's atoms, and its marks are the means around their 10% and 90% points. Its count includes its share of the bonds, so a formally empty shell has one too.", "Energies are from the Fermi level, and states are counted down to −12 eV, or −17 for Ba 5p, Hf 5d and S 3p. A shell may have gaps between its marks, so its centre is a mean and needn't be a level. Weight in a distant band can pull a mark far out, and the centre too.", "Densities of states are of both spins, and are converged to about 5%, except beside narrow peaks and in dips. Those at the Fermi level are averaged over about 0.1 eV, so beside a steep edge they take in its tail.", "The rest of the states lies in shells that aren't named, such as most elements' outer s, or in no orbital, as between the atoms. Most metals' empty p shells aren't projected on, so their neighbours' counts and shares take in part of that weight.", "The empty d shell of Ba is projected on for the shares, and not for the counts.", "The d shell of Ba is wide enough to take in part of the neighbours' states, so its weight at the Fermi level can be too high.", "These states are calculated without spin–orbit coupling, which would split Ba 5p and Hf 5d."], "structure": {"cell": {"a": 3.898, "b": 17.786, "c": 12.541}, "sites": [["Ba", "4a", 0, 0.1191, 0], ["Ba", "4a", 0, 0.1265, 0.3698], ["Cu", "4a", 0, 0.4447, 0.2551], ["Hf", "4a", 0, 0.2001, 0.6778], ["S", "4a", 0, 0.0523, 0.6654], ["S", "4a", 0, 0.2982, 0.0428], ["S", "4a", 0, 0.3062, 0.3155], ["S", "4a", 0, 0.3389, 0.683], ["S", "4a", 0, 0.4991, 0.4138]], "relaxed_in": "r²SCAN+rVV10", "starting_structure": "a calculated one from the Alexandria database"}, "values": {"filled_shells": {"Ba 5p": {"electrons_per_atom": 6.0, "centre_eV": -12.16, "lower_mark_eV": -13.3, "upper_mark_eV": -10.8}, "Cu 3d": {"electrons_per_atom": 9.5, "centre_eV": -2.3, "lower_mark_eV": -3.7, "upper_mark_eV": -0.7}, "Hf 5d": {"electrons_per_atom": 2.6, "centre_eV": null, "lower_mark_eV": null, "upper_mark_eV": -1.7}, "S 3p": {"electrons_per_atom": 5.0, "centre_eV": -2.42, "lower_mark_eV": -4.2, "upper_mark_eV": -0.7}}, "states_at_the_fermi_level_per_eV_per_atom": 0.36, "mean_states_per_eV_per_atom_in_ranges_from_the_fermi_level": {"−1.5 to 0 eV": 0.8, "−0.3 to 0 eV": 0.39, "0 to 0.3 eV": 0.31, "0 to 1.5 eV": 0.096}, "shares_at_the_fermi_level_percent": {"S 3p": 64, "Cu 3d": 28, "Ba 5d": 3, "Hf 5d": 2, "the rest": 3}, "states_at_the_fermi_level_per_eV_per_atom_of_its_element": {"Ba 5d": 0.046, "Cu 3d": 0.9, "Hf 5d": 0.065, "S 3p": 0.42}}, "ground_state": {"method": "r²SCAN+rVV10", "program": "our DFT code", "energy_above_hull_meV_per_atom": 66, "magnetic_order": "none"}, "notes_on_the_results": {"notes": ["Part of Hf 5d lies far down, among the s bands, which pull its lower mark down to −11.9 eV, and can pull its centre too, which comes out at −4.01 eV, so neither is given as a value.", "Within 1.5 eV of the Fermi level the density of states, per eV and atom and averaged over about 0.1 eV, is highest (1.28) at −1.40 eV. Unaveraged, it is under 0.002, as in a gap or a very light band, from about +0.48 to +0.98 eV."]}, "run_times": {"this_property": ["Our DFT code, r²SCAN+rVV10 single point with density of states, 2 runs (18 atoms, 243 k-points, 1,734-point k-mesh for the density of states): 3.4 to 3.6 min each on 16 vCPUs (AMD EPYC).", "Of these, the runs added for the analysis of the shells (methods run: r²SCAN+rVV10) used 58 vCPU-minutes.", "Of these, the runs added for the analysis of the Fermi level (methods run: r²SCAN+rVV10) used 54 vCPU-minutes.", "A calculation may also rest on runs that weren't added for it."]}}